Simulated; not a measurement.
{"formula": "Sc3Ir2Au", "space_group": "P4/mmm", "property": "plasma frequency and Fermi velocity", "method": {"name": "r²SCAN", "program": "The DFT code and BoltzTraP2 26.3.1", "known_error": "In our tests on 28 metals, its plasma frequencies missed the measured ones by 13% in the median and were mostly too high, most of all in the magnets Fe and FeSn, at 1.7 and 2.6 times the measured."}, "notes": ["BoltzTraP2 interpolated the bands from 462 irreducible k-points. The sums over the Fermi surface are at 300 K, without spin–orbit coupling. The plasma frequency is Drude's, unscreened. All electrons are taken to have one mean free path λ, which isn't calculated. Correlations that make electrons heavier are left out."], "values": {"plasma_frequency_eV": 4.79, "rms_fermi_velocity_1e5_m_per_s": 6.46, "resistivity_times_mean_free_path_1e-16_ohm_m2": 14.6, "lowest_plasma_frequency_eV": 4.12, "highest_plasma_frequency_eV": 5.9, "resistivity_times_mean_free_path_along_best_axis_1e-16_ohm_m2": 9.69, "resistivity_times_mean_free_path_along_worst_axis_1e-16_ohm_m2": 19.5}, "structure": {"cell": {"a": 3.176, "c": 10.417}, "sites": [["Sc", "1a", 0, 0, 0], ["Sc", "2g", 0, 0, 0.3175], ["Ir", "2h", 0.5, 0.5, 0.1612], ["Au", "1d", 0.5, 0.5, 0.5]], "relaxed_in": "r²SCAN", "starting_structure": "a calculated one from the Alexandria database"}, "ground_state": {"method": "r²SCAN", "program": "dft", "energy_above_hull_meV_per_atom": 4, "magnetic_order": "none"}, "notes_on_the_results": {"notes": ["The plasma frequency is 4.12 eV in the ab plane and 5.90 along c, with a root mean square of 4.79. On their own k-mesh, these sums have 0.37 states per eV and atom at the Fermi level.", "The resistivity times λ is 19.5 × 10⁻¹⁶ Ω m² in the ab plane and 9.69 along c, with a harmonic mean of 14.6."]}, "run_times": {"this_property": ["r²SCAN single point with band energies, 4 runs (6 atoms, 432 k-points): from 15 s (bands at 84 k-points) to 34 s (bands at 320 k-points) on 4 vCPUs (AMD EPYC), summing to 97 s.", "r²SCAN single point with band energies (6 atoms, 432 k-points, bands at 462 k-points): 8 s on 16 vCPUs (AMD EPYC).", "BoltzTraP2, band interpolation and Boltzmann transport, 3 runs (6 atoms, 7 bands): from 8 s (198 irreducible k-points) to 10 s (84 irreducible k-points) on 4 vCPUs (AMD EPYC), summing to 26 s.", "Together these used 10 vCPU-minutes."]}}